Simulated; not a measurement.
{"formula": "VRhGa2", "space_group": "P4/mmm", "property": "relaxed structure and formation energy", "method": {"name": "r²SCAN", "program": "dft", "known_error": "On magnetic metals in our tests, it missed measured formation enthalpies by 0.08 eV per atom and volumes by 2% on average. Its competing phases and elements may have used any of our builds. Put on one zero, their energies agreed within 0.13 meV per atom in nine of ten, but about one magnetic run in fifty ended in another state."}, "notes": ["A learned potential took the relaxation's first steps, and DFT finished it. No distortion of lower symmetry was looked for, except any that an order of spins or orbitals brings, so the crystal may be unstable against one.", "The hull is built from a list of measured and predicted phases of these elements, in the same method. Most of those were relaxed by a learned potential and then loosely by DFT, which in a few left the potential's cell as it was.", "In our tests the cohesive energies of 22 transition metals missed by 0.4 eV per atom on average, and a compound carries its elements' errors in proportion.", "The states at the Fermi level are averaged over about 0.1 eV.", "The formation energy is relative to bcc V, fcc Rh and α-Ga.", "Our list of phases has no other structure of this formula, so none was compared."], "caution": "Some of these results are doubtful; see the notes after them.", "values": {"formation_energy_eV_per_atom": -0.443, "energy_above_hull_meV_per_atom": 75, "cohesive_energy_eV_per_atom": 4.39, "band_gap_eV": 0.0, "states_at_fermi_level_per_eV_per_atom": 0.67, "unenhanced_sommerfeld_coefficient_mJ_per_K2_per_mol_of_atoms": 1.58, "density_g_per_cm3": 8.62, "volume_Å3_per_atom": 14.12, "magnetic_order": "antiferromagnetic", "kind_of_order_is_decided_in_this_method": true, "net_moment_μB_per_formula_unit": 0.0, "dimensions_of_bonding": 3, "is_polar": false, "nearest_neighbours_Å": {"Rh–Ga": 2.59, "V–Ga": 2.7}, "neighbours": {"V": "8 Ga at 2.70 Å, 4 V at 2.96 Å and 2 Rh at 3.23 Å", "Rh": "8 Ga at 2.59 Å, 4 Rh at 2.96 Å and 2 V at 3.23 Å", "Ga": "4 Rh at 2.59 Å, 4 V at 2.70 Å and 5 Ga (4 at 2.96 and 1 at 3.04 Å)"}, "lowest_mixture_of_other_formulas": [{"formula": "Rh3Ga5", "space_group": "P-1", "share_of_atoms": 0.571, "formation_energy_eV_per_atom": -0.633, "structure_is_from": "the Materials Project"}, {"formula": "V5RhGa2", "space_group": "P-4m2", "share_of_atoms": 0.286, "formation_energy_eV_per_atom": -0.398, "structure_is_by_analogy": true}, {"formula": "VGa", "space_group": "P4/mmm", "share_of_atoms": 0.143, "formation_energy_eV_per_atom": -0.301, "structure_is_by_analogy": true}], "energy_above_that_mixture_meV_per_atom": 75}, "structure": {"cell": {"a": 2.957, "c": 6.46}, "sites": [["V", "1a", 0, 0, 0], ["Rh", "1b", 0, 0, 0.5], ["Ga", "2h", 0.5, 0.5, 0.2646]], "relaxed_in": "r²SCAN", "before_relaxation": {"source": "a calculated one from the Alexandria database", "space_group": "P4/mmm", "cell": {"a": 2.911, "c": 6.681}, "sites": [["V", "1a", 0, 0, 0], ["Rh", "1b", 0, 0, 0.5], ["Ga", "2h", 0.5, 0.5, 0.2601]]}}, "notes_on_the_results": {"notes": ["Only some starts reach its moments, and DFT often gives such a metal moments that the real one lacks, so this one's may not be real."]}, "run_times": {"relaxation_and_ground_state": ["The learned potential PET-OMat, first guess at the structure, which DFT may not use (4 atoms): 9 s on 4 vCPUs (AMD EPYC).", "r²SCAN single point, 17 runs: from 6 s (4 atoms, 192 k-points, spin-polarised) to 25 s (8 atoms, 288 k-points, spin-polarised, light settings) on 4 vCPUs (Intel Xeon), summing to 4.2 min.", "r²SCAN relaxation, 3 runs (4 atoms, 648 k-points): from 8 s (5 steps) to 37 s (spin-polarised, 6 steps) on 4 vCPUs (Intel Xeon), summing to 63 s.", "r²SCAN relaxation, 2 runs: 11 s (8 atoms, 400 k-points, spin-polarised, 7 steps) and 17 s (4 atoms, 3,584 k-points, 5 steps) on 16 vCPUs (Intel Xeon).", "r²SCAN single point with band energies (8 atoms, 800 k-points, bands at 184 k-points, spin-polarised): 16 s on 16 vCPUs (Intel Xeon).", "Together these used 34 vCPU-minutes."]}}